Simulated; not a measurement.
{"formula": "Sr4OI6", "space_group": "P6_3mc", "property": "Raman spectrum", "method": {"name": "harmonic modes at Γ, from force constants by displacements in r²SCAN+rVV10, and Born charges and Raman tensors by perturbation theory in r²SCAN, with Placzek's formula for a powder's areas at 532 nm and 300 K, off resonance", "program": "The DFT code, with our own scripts for the modes, their symmetries and their areas", "known_error": "In our tests on 40 insulators, half of 110 measured Raman lines were met within 1.4%, and nine in ten within 7%; the line of largest area was the one that is measured strongest in 8 of 10 crystals (whose spectra we took from memory), and no efficiency was set against a measured one."}, "notes": ["Strongest means of largest area. Widths aren't calculated, and a narrow line may stand taller.", "Only a few kinds of bond are examined in naming a mode's motion, so it may also stretch others.", "Stability away from Γ wasn't calculated.", "The values leave out spin–orbit coupling.", "The remaining notes are on the crystal's structure and ground state.", "The gap of a halide in r²SCAN+rVV10 is typically 25 to 35% too narrow, by our tests.", "With spin–orbit coupling a gap in r²SCAN+rVV10 is usually too narrow, so it needn't be nearer the real one than the gap without."], "caution": "Some of these results are doubtful; see the notes after them.", "values": {"lines_allowed_by_symmetry": 28, "strongest_line_cm-1": 68, "strongest_line_percent_of_area": 18, "strongest_line_efficiency_1e-9_per_cm_per_sr": 25, "total_efficiency_1e-9_per_cm_per_sr": 140, "lines": [{"frequency_cm-1": 43, "symmetry": "E2", "area_percent_of_strongest": null, "kinetic_energy_and_motion": "I 57%, Sr 43%"}, {"frequency_cm-1": 47, "symmetry": "E2", "area_percent_of_strongest": null, "kinetic_energy_and_motion": "I 95%"}, {"frequency_cm-1": 50, "symmetry": "E1", "area_percent_of_strongest": 62, "kinetic_energy_and_motion": "I 95%"}, {"frequency_cm-1": 52, "symmetry": "E1", "area_percent_of_strongest": 6, "kinetic_energy_and_motion": "I 63%, Sr 37%"}, {"frequency_cm-1": 58, "symmetry": "E2", "area_percent_of_strongest": 16, "kinetic_energy_and_motion": "I 84%, Sr 16%"}, {"frequency_cm-1": 63, "symmetry": "E2", "area_percent_of_strongest": 17, "kinetic_energy_and_motion": "I 55%, Sr 44%"}, {"frequency_cm-1": 68, "symmetry": "A1", "area_percent_of_strongest": 100, "kinetic_energy_and_motion": "I 93%"}, {"frequency_cm-1": 70, "symmetry": "E2", "area_percent_of_strongest": "<1", "kinetic_energy_and_motion": "I 95%"}, {"frequency_cm-1": 72, "symmetry": "E1", "area_percent_of_strongest": 3, "kinetic_energy_and_motion": "Sr 54%, I 46%"}, {"frequency_cm-1": 76, "symmetry": "E2", "area_percent_of_strongest": "<1", "kinetic_energy_and_motion": "I 49%, Sr 49%"}, {"frequency_cm-1": 77, "symmetry": "E1", "area_percent_of_strongest": 34, "kinetic_energy_and_motion": "I 83%, Sr 17%"}, {"frequency_cm-1": 78, "symmetry": "A1", "area_percent_of_strongest": 88, "kinetic_energy_and_motion": "I 98%"}, {"frequency_cm-1": 85, "symmetry": "E1", "area_percent_of_strongest": 13, "kinetic_energy_and_motion": "I 67%, Sr 32%"}, {"frequency_cm-1": 86, "symmetry": "A1", "area_percent_of_strongest": 6, "kinetic_energy_and_motion": "I 92%"}, {"frequency_cm-1": 90, "symmetry": "E2", "area_percent_of_strongest": "<1", "kinetic_energy_and_motion": "I 72%, Sr 27%"}, {"frequency_cm-1": 93, "symmetry": "E1", "area_percent_of_strongest": 1, "kinetic_energy_and_motion": "I 87%"}, {"frequency_cm-1": 101, "symmetry": "A1", "area_percent_of_strongest": 23, "kinetic_energy_and_motion": "Sr 57%, I 41%"}, {"frequency_cm-1": 104, "symmetry": "E2", "area_percent_of_strongest": 4, "kinetic_energy_and_motion": "I 53%, Sr 47%"}, {"frequency_cm-1": 107, "symmetry": "E1", "area_percent_of_strongest": 8, "kinetic_energy_and_motion": "I 58%, Sr 42%"}, {"frequency_cm-1": 114, "symmetry": "E1", "area_percent_of_strongest": 2, "kinetic_energy_and_motion": "Sr 96%"}, {"frequency_cm-1": 119, "symmetry": "E2", "area_percent_of_strongest": "<1", "kinetic_energy_and_motion": "Sr 67%, I 33%"}, {"frequency_cm-1": 120, "symmetry": "E1", "area_percent_of_strongest": 1, "kinetic_energy_and_motion": "Sr 71%, I 29%"}, {"frequency_cm-1": 133, "symmetry": "A1", "area_percent_of_strongest": 15, "kinetic_energy_and_motion": "Sr 91%"}, {"frequency_cm-1": 135, "symmetry": "E2", "area_percent_of_strongest": 13, "kinetic_energy_and_motion": "Sr 94%"}, {"frequency_cm-1": 174, "symmetry": "A1", "area_percent_of_strongest": "<1", "kinetic_energy_and_motion": "Sr 99%"}, {"frequency_cm-1": 332, "symmetry": "E1", "area_percent_of_strongest": 26, "kinetic_energy_and_motion": "O 95%; stretches Sr–O"}, {"frequency_cm-1": 338, "symmetry": "E2", "area_percent_of_strongest": 68, "kinetic_energy_and_motion": "O 96%; stretches Sr–O"}, {"frequency_cm-1": 341, "symmetry": "A1", "area_percent_of_strongest": 41, "kinetic_energy_and_motion": "O 95%; stretches Sr–O"}], "optical_modes_by_where_symmetry_allows_them": {"Raman": "11E2", "Raman and infrared": "7A1 + 10E1", "neither Raman nor infrared": "3A2 + 8B1 + 3B2"}, "mean_electronic_permittivity": 3.92}, "structure": {"cell": {"a": 10.465, "c": 8.068}, "sites": [["Sr", "2b", "1/3", "2/3", 0], ["Sr", "6c", 0.2061, 0.7939, 0.3881], ["O", "2b", "1/3", "2/3", 0.2952], ["I", "6c", 0.1342, 0.8658, 0.01], ["I", "6c", 0.4649, 0.5351, 0.6948]], "relaxed_in": "r²SCAN+rVV10", "starting_structure": "a measured one from the Crystallography Open Database"}, "ground_state": {"method": "r²SCAN+rVV10", "program": "dft", "energy_above_hull_meV_per_atom": 0, "magnetic_order": "none"}, "notes_on_the_results": {"notes": ["Its lines under 50 cm⁻¹ aren't counted among the strongest, in the shares or in the efficiencies. They lie close to the laser's own line, and their areas go nearly as the inverse square of an unsure frequency. As calculated, and in percent of the strongest line above 50 cm⁻¹, those areas are 83 at 43 and 46 at 47 cm⁻¹.", "The line at 78 cm⁻¹ is 88% as strong as the strongest, so a small error could make them change places.", "In the vibration at 68 cm⁻¹, with the largest move of an atom taken as 0.1 Å, the first-order changes of length include −0.03 to +0.09 Å for Sr–I (3.32 to 3.98 Å long, and changing most at 3.61).", "For the three strongest lines above 50 cm⁻¹, the sites with at least 15% of the kinetic energy are: I1 (91%) in the A1 line at 68 cm⁻¹; I2 (51%) and I1 (47%) in the A1 line at 78 cm⁻¹; O (96%) in the E2 line at 338 cm⁻¹. An element's sites are numbered in the structure's order.", "Polar modes are given at their transverse frequencies, with only the Raman area that is scattered within about 15 cm⁻¹ of those. Their longitudinal and oblique waves scatter at other frequencies, up to 369 cm⁻¹, and are left out of the lines, the total and the shares.", "The remaining notes are on the crystal's structure and ground state.", "The ground state's band edges weren't searched for again with spin–orbit coupling, so its gap with that may be too wide."]}, "run_times": {"this_property": ["r²SCAN+rVV10 finite-difference Γ-point phonons with their ground state (22 atoms, 3×3×3 k-mesh): 3.3 min on 16 vCPUs (AMD EPYC).", "r²SCAN DFPT permittivity and Born charges with their ground state (22 atoms, 3×3×3 k-mesh, further k-points of its own for the field's response): 38 s on 16 vCPUs (AMD EPYC).", "r²SCAN DFPT Raman tensors and χ⁽²⁾ with their ground state (22 atoms, 2×2×2 k-mesh, 36-point k-mesh for the density and further k-points of its own for the field's response): 4.4 min on 16 vCPUs (AMD EPYC).", "Together these used 2.2 vCPU-hours."]}}